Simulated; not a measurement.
{"material": "amorphous Ta₃₈Si₃₀Zr₂₂Y₁₀ oxide", "nominal_atomic_percent": {"O": 68.15, "Si": 9.55, "Ta": 12.1, "Y": 3.18, "Zr": 7.01}, "how_its_cells_were_made": "The learned potential PET-MAD-S 1.6 cooled 6 melts of about 100 atoms (starting temperature 4200 to 4400 K) at 92 to 98 K/ps, with its pressure corrected to DFT's, to 45% of their starting temperature, and then to 300 K in a few ps. VASP, in r²SCAN+rVV10 without spin, then relaxed each glass's atoms and volume at 0 K. Springs kept the hot anions from pairing. So fast a quench leaves more disorder than a real glass has, and the composition may really crystallise or unmix.", "cell": "Number 6 of 6. One cell's values scatter about the glass's.", "atoms_in_the_cell": {"O": 69, "Si": 9, "Ta": 13, "Y": 3, "Zr": 7}, "structure": {"method": "A learned potential's quench, last relaxed in r²SCAN+rVV10 by our DFT code.", "cubic_cell_side_angstrom": 11.139, "positions_angstrom": {"O": [[8.56, 9.49, 6.86], [9.51, 10.6, 10.13], [4.35, 2.41, 0.93], [10.11, 2.41, 1.42], [5.51, 3.01, 9.77], [9.76, 1.62, 6.35], [5.67, 7.58, 1.2], [3.4, 10.61, 0.51], [7.71, 7.1, 7.28], [2.9, 7.03, 7.9], [6.3, 10.39, 7.95], [6.99, 9.67, 10.43], [6.07, 4.61, 4.42], [7.02, 1.71, 6.5], [0.25, 9.15, 7.48], [0.13, 8.48, 11.01], [9.73, 5.88, 8.18], [8.45, 1.83, 10.52], [2.85, 1.41, 8.18], [5.79, 5.39, 8.48], [7.36, 6.99, 9.76], [4.29, 2.12, 6.08], [4.24, 5.23, 10.41], [1.98, 3.28, 6.33], [3.7, 3.88, 8.06], [10.37, 4.15, 10.41], [3.56, 0.7, 3.01], [10.61, 4.07, 6.28], [6.9, 2.93, 1.06], [8.85, 3.49, 8.22], [0.39, 6.77, 6.21], [3.35, 9.69, 8.09], [6.03, 0.78, 10.91], [8.42, 3.45, 4.45], [9.29, 6.97, 4.77], [5.84, 5.13, 2.07], [8.57, 9.09, 3.35], [1.42, 1.77, 2.01], [4.03, 5.48, 5.81], [1.34, 0.55, 5.99], [4.38, 9.28, 2.8], [5.08, 11.01, 5.06], [10.67, 10.06, 1.88], [3.67, 3.3, 3.65], [6.21, 2.06, 3.42], [7.73, 6.79, 2.7], [2.69, 9.27, 5.1], [3.36, 6.55, 2.14], [2.12, 1.72, 10.63], [0.41, 2.3, 8.57], [5.31, 7.04, 3.84], [8.6, 4.42, 1.99], [0.98, 10.95, 9.3], [8.32, 0.12, 1.74], [1.66, 8.56, 1.91], [0.25, 3.43, 3.69], [4.6, 8.05, 6.27], [9.51, 8.33, 8.87], [10.37, 7.44, 2.35], [8.23, 0.29, 4.51], [10.84, 9.76, 4.7], [1.19, 5.01, 8.37], [7.79, 4.61, 10.29], [3.87, 8.22, 10.76], [5.28, 8.11, 8.72], [6.54, 9.0, 5.08], [7.44, 4.67, 6.71], [1.91, 5.57, 4.49], [10.73, 1.11, 3.71]], "Si": [[0.11, 8.62, 1.52], [1.55, 1.32, 9.19], [8.99, 7.58, 3.3], [4.76, 4.33, 9.19], [3.22, 2.61, 7.14], [6.14, 6.67, 2.45], [0.02, 2.24, 2.59], [5.73, 2.36, 0.1], [3.91, 8.25, 7.73]], "Ta": [[1.11, 9.89, 5.87], [4.55, 1.73, 4.21], [10.86, 9.51, 9.48], [7.88, 5.38, 8.52], [8.85, 3.5, 0.32], [7.06, 3.77, 3.06], [4.72, 9.2, 4.66], [7.93, 0.11, 11.08], [2.97, 1.15, 1.16], [3.48, 8.26, 1.48], [8.35, 2.93, 6.33], [9.44, 10.76, 3.31], [10.77, 4.08, 8.56]], "Y": [[4.71, 10.26, 9.71], [6.09, 6.26, 5.91], [10.91, 5.42, 4.48]], "Zr": [[9.82, 7.65, 6.87], [5.43, 6.84, 10.38], [2.16, 5.63, 6.67], [7.13, 10.74, 6.09], [0.27, 2.28, 5.54], [3.79, 5.28, 3.8], [7.44, 8.78, 8.56]]}}, "density": {"method": "The volume that VASP's r²SCAN+rVV10 gave after the learned potential's quench.", "known_error": "It was 4% from the measured density (root mean square) in 45 oxide glasses and dense films.", "g_per_cm3": 5.54}, "thermal_conductivity": {"method": "Calculated by the harmonic theory of Allen and Feldman, in r²SCAN+rVV10 without spin, by our plane-wave PAW DFT code. That relaxed the cell's atoms again at its volume, to 0.003 eV/Å, and found its force constants by perturbation theory, at 500 eV and Γ. They were interpolated to 4×4×4 wavevectors, with the long-ranged forces of the Born charges. A mode's diffusivity sums its couplings to the others by the heat flux, and we gave that sum's delta function a Gaussian's standard deviation of 1.2 meV, which is four spacings of the lower half of the modes. The modes have Bose–Einstein statistics, and the structure is frozen at every temperature. Anharmonicity, the long free paths of sound waves, any electrons' heat and a film's interfaces are left out.", "known_error": "It usually reads low, and it failed its check on films. For about 55 bulk oxide glasses at room temperature, it gave a median 0.8 of the measured value, and 0.65 to 1.1 for eight in ten. About a quarter of those were measured as diffusivities, which we multiplied by our own heat capacities. For 19 oxide and nitride films the median was 0.8 too, but that range was 0.5 to 1.6, and it predicted the changes between one laboratory's films no better than assuming none. In–Zn and In–Ga–Zn oxides read 0.45 to 0.75, and no oxide of Hf or Zr could be checked. Other temperatures are nearly unchecked, and the cold values can be much lower still, as Si₃N₄'s was at 100 K.", "at_300_k_w_per_m_k": 0.695, "along_x_y_and_z_at_300_k_w_per_m_k": [0.718, 0.644, 0.722], "by_temperature_w_per_m_k": {"100 K": 0.362, "150 K": 0.491, "200 K": 0.581, "250 K": 0.646, "300 K": 0.695, "400 K": 0.758, "500 K": 0.795, "600 K": 0.818}}, "dielectric_response": {"method": "Perturbation theory in r²SCAN+rVV10 by our DFT code, on a shifted 2×2×2 mesh, with the ions' part from the harmonic modes at Γ. One soft mode can dominate that part in a cell.", "known_error": "These weren't themselves checked against measurements. In 356 oxide cells both constants were a median 2% above those of a method in VASP, whose static constant erred by about 25% against measured oxides. That one was 1.6 to 1.8 times too high for five of nine films with much La or Zr, and only 0.4 to 0.6 of the four highest measured constants, those of Nb₂O₅, SrTa₂O₆, LaLuO₃ and a bismuth borate.", "electronic_dielectric_constant": 3.68, "static_dielectric_constant": 13.9, "mean_born_charges_e": {"O": -2.23, "Si": 3.66, "Ta": 5.74, "Y": 3.94, "Zr": 4.94}}, "run_times": ["r²SCAN+rVV10 relaxation, perturbation theory with a field and Allen–Feldman sums in our DFT code (101 atoms): 598 s on 16 vCPUs (AMD EPYC)."]}